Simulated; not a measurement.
{"formula": "Ti4CuGa", "space_group": "Cmmm", "property": "electric field gradients and quadrupole couplings", "method": {"name": "r²SCAN", "program": "dft", "known_error": "In our tests on 74 crystals, 83 quadrupole couplings of various elements lay typically 10% from the measured ones, and within 25% four times in five, though small ones can be far off."}, "notes": ["The gradients are for atoms at rest. Vzz is the tensor's principal value of largest size. A coupling is the size of eQVzz/h, for the isotope's tabulated quadrupole moment Q (Stone, IAEA, INDC(NDS)-0833, 2021). A site's number counts its element's sites in the structure's order."], "caution": "Some of these results are doubtful; see the notes after them.", "values": {"sites": {"Ti1": {"Vzz_1e21_V_per_m2": -0.8, "asymmetry": 0.52, "isotope": "49Ti", "quadrupole_coupling_size_MHz": 4.77, "highest_NQR_line_MHz": 0.995}, "Ti2": {"Vzz_1e21_V_per_m2": 1.2, "asymmetry": 0.93, "isotope": "49Ti", "quadrupole_coupling_size_MHz": 7.18, "highest_NQR_line_MHz": 1.4}, "Cu": {"Vzz_1e21_V_per_m2": -3.01, "asymmetry": 0.03, "Vzz_axis": "along b", "isotope": "63Cu", "quadrupole_coupling_size_MHz": 16.0, "highest_NQR_line_MHz": 8.01}, "Ga": {"Vzz_1e21_V_per_m2": -0.35, "asymmetry": 0.24, "isotope": "69Ga", "quadrupole_coupling_size_MHz": 1.46, "highest_NQR_line_MHz": 0.738}}}, "structure": {"cell": {"a": 4.27, "b": 10.393, "c": 4.277}, "sites": [["Ti", "4i", 0, 0.3378, 0], ["Ti", "4j", 0, 0.1624, 0.5], ["Cu", "2a", 0, 0, 0], ["Ga", "2c", 0.5, 0, 0.5]], "relaxed_in": "r²SCAN", "starting_structure": "a calculated one from the Alexandria database"}, "ground_state": {"method": "r²SCAN", "program": "dft", "energy_above_hull_meV_per_atom": 51, "magnetic_order": "none"}, "notes_on_the_results": {"notes": ["By Löwdin's projections, Cu's d orbitals hold 9.66 electrons, and dxy + dx²−y² − (dxz + dyz)/2 − dz² is −0.01, with z along the axis of Vzz. These counts move charge from anions to cations, so they compare only between sites with like neighbours, and to about 0.03 electron. A positive imbalance makes Vzz more positive, but uneven p orbitals, which aren't counted, often outweigh it.", "At Ti1, Ti2 and Ga, a coarser mesh of k-points may change the gradient by up to a quarter, or by 0.04 × 10²¹ V/m² where it is small.", "Where the asymmetry is near 1, Vzz's sign and axis say little."]}, "run_times": {"this_property": ["r²SCAN single point with electric field gradients (6 atoms, 4,320 k-points): 17 s on 16 vCPUs (AMD EPYC).", "r²SCAN single point with electric field gradients (6 atoms, 1,944 k-points): 51 s on 4 vCPUs (Intel Xeon).", "r²SCAN single point (6 atoms, 900 k-points): 18 s on 4 vCPUs (AMD EPYC).", "Together these used 9.1 vCPU-minutes."]}}